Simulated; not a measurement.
{"formula": "Bi2SiO5", "space_group": "Cmc2_1", "property": "point defect", "of": {"defect": "As on Si's site"}, "method": {"name": "r²SCAN supercell at one k-point, searched from several starting structures in PBEsol, relaxed in VASP, given its energies by single points in our DFT code, corrected for its size, and set against HSE06's band edges", "program": "VASP 6.6.1 for the supercells' structures, with our DFT code for their energies, our DFT code for the band edges and the permittivity, and pydefect 0.10.1 for the correction", "known_error": "Twenty donors' levels were 0.15 eV from measured ones on average, but the seven deeper than 0.1 eV were 0.4 off and the worst 1.4; formation energies were 0.5 eV off for Schottky and Frenkel pairs, nearly all in halides, and a like calculation of neutral oxygen vacancies was 0.8 eV off. All those tests but the oxygen vacancies' had VASP's energies for the supercells, and not our DFT code's. The cells weren't relaxed again in our DFT code, which would usually change the energies only slightly."}, "notes": ["Charges from +1 to −1 were calculated, in a supercell of 64 atoms whose images lie 9.7 Å apart. There, at one mean-value k-point, away from Γ, VASP relaxed ten defect structures with PBEsol, and then, with r²SCAN, the best at each charge that the defect held. A relaxation stops, often at its first step in the second functional, once it is predicted to gain under 4 meV more in the first or 8 meV in the second, and that gain is counted. One that runs out of steps may have up to 50 meV left. The size correction (after Kumagai and Oba) uses a static permittivity of 16 to 46 by axis.", "Only the nearest neighbours are listed, so longer bonds may be left out. In such a compound of Bi, HSE06's gap may be too wide as well as too narrow, and the levels' depths err with it. The edges' error also passes into the formation energies of charged states, and of those with a shallow or localised carrier.", "The remaining notes are on the crystal's structure and ground state.", "With spin–orbit coupling a gap in r²SCAN is usually too narrow, so it needn't be nearer the real one than the gap without."], "structure": {"cell": {"a": 15.236, "b": 5.49, "c": 5.34}, "sites": [["Bi", "8b", 0.1654, 0.2186, 0], ["Si", "4a", 0, 0.3223, 0.4382], ["O", "4a", 0, 0.4777, 0.7036], ["O", "8b", 0.0909, 0.1741, 0.4179], ["O", "8b", 0.2512, 0.4864, 0.2248]], "relaxed_in": "r²SCAN", "starting_structure": "a calculated one from the Materials Project"}, "values": {"host_band_gap_eV": 4.02, "stable_charges": [1, -1], "transition_levels": [{"charges": "+1/-1", "above_valence_band_eV": 2.51, "below_conduction_band_eV": 1.52}], "formation_energy_with_fermi_level_at_valence_band_top_eV": {"+1": -1.56, "0": 1.66, "-1": 3.45}, "formation_energy_with_fermi_level_in_mid_gap_eV": 0.45, "growth_for_these_energies": {"favours_the_defect": "most", "chemical_potentials_from_elements_at_0_K_eV": {"As": -0.25, "Si": -5.14}, "in_equilibrium_with": ["the phases into which the crystal would decompose, in its place", "elemental Bi", "solid Bi₄Si₃O₁₂ from the Materials Project", "solid Bi₁₅O₂₁(AsO₄) from the Materials Project"]}}, "ground_state": {"method": "r²SCAN", "program": "our DFT code", "energy_above_hull_meV_per_atom": 11, "magnetic_order": "none"}, "notes_on_the_results": {"notes": ["Aligned by the mean electrostatic potential, HSE06's valence-band top lies 0.55 eV below r²SCAN's, and its conduction-band bottom 0.20 eV above r²SCAN's, whose gap is 3.27 eV with the supercell's settings. These values leave out spin–orbit coupling, which narrows the ground state's gap by 0.35 eV. Unless it is said below, a deep level stays put while those edges move, so its depth changes by that edge's shift.", "The formation energies and levels are from single points in our DFT code with r²SCAN, at the same k-point, on the structures that VASP relaxed: the perfect cell's and the defect's at charges of +1, 0 and −1. The elements' energies are our DFT code's too, as the chemical potentials are. The structures, the spins and the orbitals that decide which states count are VASP's. So are r²SCAN's own gap and band edges above.", "The level (+1/−1) takes more than one electron at once (negative U), and there the charge 0 lies 0.71 eV higher.", "At a charge of +1, it has 4 O at 1.66 to 1.73 Å, where Si had 4 O at 1.61 to 1.67 Å. At a charge of −1, it has 3 O at 1.75 to 1.86 Å, where Si had 4 O at 1.61 to 1.67 Å, and lies 1.0 Å off the site, and 2 O atoms have moved 0.9 to 1.1 Å off their sites.", "These energies put the crystal 11 meV per atom above its competing phases of other formulas, which is within the functional's error, so it is taken as level with them, which narrows the chemical potentials' range or fixes them.", "O₂ is taken as no richer than at 1000 K and 1 bar, and all else is at 0 K. With the Fermi level less than 1.56 eV above the valence-band top, or less than 0.57 eV below the conduction-band bottom, its energy is below zero, so it would form until it had pushed the Fermi level back.", "The remaining notes are on the crystal's structure and ground state.", "Without spin–orbit coupling, a wide gap in r²SCAN of an oxide of Bi is typically within about 10% of the measured edge of absorption."]}, "run_times": {"this_property": ["Our DFT code, HSE06 single point (16 atoms, 24 k-points): 20 s on 16 vCPUs (AMD EPYC).", "Our DFT code, r²SCAN single point with band energies (16 atoms, 100 k-points, bands at 4 k-points): 19 s on 4 vCPUs (AMD EPYC).", "Our DFT code, r²SCAN DFPT Γ-point phonons, permittivity and Born charges with their ground state (16 atoms, 36 k-points, 36-point k-mesh for the density and further k-points of its own for the field's response): 72 s on 4 vCPUs (AMD EPYC 9R05).", "Our DFT code, r²SCAN DFPT Γ-point phonons with their ground state (16 atoms, 200 k-points): 54 s on 16 vCPUs (AMD EPYC).", "pydefect, finite-size charge corrections, 9 runs: 2 to 3 s each on 4 vCPUs, summing to 23 s.", "Our DFT code, r²SCAN single point, 4 runs (64 atoms, 1 k-point): from 19 s (charged cell) to 67 s (spin-polarised) on 4 vCPUs (Intel Xeon), summing to 2.1 min.", "Its runs, timed or not, include those on the perfect crystal, and any on an element, but not those behind its hull of competing phases."]}}